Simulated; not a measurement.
{"material": "amorphous SiO₂/largely crystalline HfO₂ with an oxide layer of 50% B and 50% Sc", "family": "dipole layers between amorphous silica and largely crystalline hafnia", "design": {"dopant": "B", "codopant": "Sc", "share": 50}, "added_cations_1e14_per_cm2": {"B": 3.63, "Sc": 3.63}, "method": "Learned potentials made this structure. NEP89 quenched the two films, and PET-MAD relaxed them, and then, with every mass set to 25 u, melted the middle of the stack at 5000 K, held it at 3200 K for 4.5 ps, cooled it to 1400 K in 9 ps and then to 100 K, and relaxed it. r²SCAN at 500 eV (PAW, Γ point, dipole correction) then relaxed it for up to 12 steps, towards 0.12 eV/Å. Atoms tagged 0 stayed where the potentials put them, and those tagged 2 moved as one body. The undoped stacks' and crystalline oxides' values were calculated beforehand in the DFT code, with the same PAW files. A threshold shift is the vacuum step of a blank, which is the same stack with a layer of HfO₂, less this stack's.", "check_against_measurements": "This method missed its check: for six elements, differences between mean shifts were 0.32 V off, where 0.25 was allowed and predicting no change gives 0.44. That supports a large change's direction, and not its size. The other quantities are unchecked. No measured shift was compared for B. Measured with Sc alone, in other stacks: −0.05 V for a whole film of its oxide, with fixed charge taken out (Adachi et al., ECS Transactions 11(4), 157, 2007).", "limits": "There is no silicon channel, gate metal or fixed charge, and the layer was put at the interface by hand. The potentials have no explicit long-range electrostatics. PET-MAD's energies favour large dipoles more than r²SCAN's do, so it probably exaggerates differences between layers. The slab's free faces can set its gap. The melt's height is fixed by an assumed volume for each oxide, which the added thickness mostly repeats.", "note": "This is one small glass. Its step scatters from glass to glass by 0.6 to 1.2 V, depending on the layer, so only the mean of many is a prediction. A state's shares are as the DFT code divides it among the atoms, and another division would give other shares.", "zero_of_the_shifts": "The blank only adds HfO₂ to HfO₂, which should shift nothing, yet its vacuum step lies 0.26 ± 0.05 V from that of the stack with no layer, for an unknown cause. So the zero of these shifts is unsure by about that much, and those from the blank were mostly more negative than the measured ones. This layer's mean shift is negative from the blank and positive from the stack with no layer, so the calculation doesn't show which way it moves a threshold.", "threshold_shift_of_all_cells_V": {"mean": -0.208, "standard_error": 0.075, "cells": 126, "mean_from_the_stack_with_no_layer": 0.061}, "r2SCAN": {"vacuum_step_hafnia_less_silica_eV": -1.675, "slab_gap_eV": 4.194, "highest_filled_state_shares": {"O": 0.94, "Si": 0.03, "Hf": 0.0, "Sc": 0.02, "B": 0.0}, "lowest_empty_state_shares": {"O": 0.4, "Si": 0.0, "Hf": 0.58, "Sc": 0.02, "B": 0.0}, "threshold_shift_V": 0.258, "largest_force_left_eV_per_angstrom": 0.088, "dopants": {"B": {"effective_coordination_number": 2.97, "oxygen_bond_angstrom": 1.372, "share_of_its_oxygens_on_Si": 0.25, "share_of_its_oxygens_on_Hf": 0.67}, "Sc": {"effective_coordination_number": 4.87, "oxygen_bond_angstrom": 2.062, "share_of_its_oxygens_on_Si": 0.42, "share_of_its_oxygens_on_Hf": 0.63}}, "Si_O_Si_bridges": 41, "oxygens_on_one_Si": 14, "O_O_bonds": 0}, "structure_from_the_learned_potentials": {"cell_angstrom": [10.5, 10.5, 29.0], "elements": "O O O O O O Si O O O O O Si Si O O Si O O Si O O Si Si O O O Si O Si Si O O O O O Si O O O Si O O Si Si Si O Si Si Si Si Si O O Si Si O O O O O Si O O Si O O O O O O O Hf O Hf Hf O Hf Hf Hf O Hf O O O O O O O Hf Hf O Hf Hf O O O O Hf O O O Hf O O O O Hf O O O O O Hf O O O Hf Hf Hf O Hf O O O Hf Hf O O O O O O O O O O Hf Hf O O O Hf O O Sc O Sc Sc B B O O O O B O O B Sc O O O O", "tags": "11011101000011110100001111110101011001101010001011111001111110011000000121112121222212212121211121221121211211122111211112222122112212222121112211111111111111111111", "positions_angstrom": [[10.4, 0.672, 12.466], [4.12, 2.704, 12.172], [5.738, 10.232, 6.45], [3.798, 6.07, 13.978], [1.297, 5.806, 13.633], [4.718, 2.542, 9.597], [6.43, 6.566, 7.678], [10.324, 7.136, 12.004], [1.25, 0.537, 7.563], [0.655, 1.933, 5.442], [3.642, 8.702, 6.888], [6.142, 5.999, 9.2], [6.189, 2.041, 16.188], [4.851, 6.36, 10.168], [10.062, 1.307, 9.238], [5.441, 8.222, 13.849], [0.728, 7.141, 8.079], [2.205, 1.792, 9.648], [9.621, 7.134, 5.532], [8.644, 1.46, 8.417], [10.139, 5.967, 7.836], [3.02, 0.403, 5.77], [2.447, 5.624, 14.754], [1.273, 10.346, 12.817], [6.315, 5.743, 13.598], [6.57, 2.145, 17.759], [9.378, 9.268, 11.032], [10.347, 6.407, 13.406], [0.461, 9.756, 5.337], [5.115, 6.774, 13.252], [0.999, 1.764, 8.599], [4.301, 4.876, 10.585], [2.16, 6.698, 7.426], [0.772, 7.579, 9.659], [9.06, 3.243, 11.76], [4.944, 6.432, 6.963], [1.363, 0.512, 5.946], [7.843, 2.485, 9.386], [7.887, 0.955, 11.53], [7.773, 0.113, 8.191], [3.756, 1.246, 9.622], [8.379, 9.39, 6.02], [6.489, 3.356, 11.376], [7.14, 9.61, 7.077], [4.124, 10.233, 6.827], [3.674, 7.267, 7.598], [2.384, 4.031, 15.265], [10.28, 2.947, 6.427], [0.236, 8.326, 11.0], [8.972, 10.413, 12.16], [4.049, 1.075, 12.447], [7.812, 2.503, 11.006], [9.198, 5.271, 13.4], [0.056, 8.493, 7.483], [9.87, 8.713, 6.03], [4.919, 3.425, 10.949], [1.441, 9.235, 11.62], [5.195, 0.561, 13.42], [2.014, 6.373, 16.104], [9.922, 7.406, 14.648], [2.548, 0.792, 12.999], [9.252, 5.818, 6.48], [8.962, 2.128, 6.965], [5.022, 7.034, 11.622], [9.383, 3.674, 13.275], [9.746, 4.379, 5.836], [3.961, 7.389, 9.194], [6.796, 8.162, 7.741], [7.65, 5.815, 6.885], [4.055, 0.388, 8.321], [0.745, 3.134, 7.743], [4.087, 0.393, 10.951], [5.203, 6.681, 22.133], [8.505, 6.038, 16.084], [5.119, 0.407, 18.277], [8.743, 5.734, 18.213], [5.202, 2.797, 23.606], [6.912, 8.461, 19.659], [3.453, 4.093, 23.236], [0.57, 2.939, 15.957], [1.703, 2.798, 23.608], [6.954, 9.344, 23.234], [10.453, 0.314, 21.848], [6.953, 2.843, 21.652], [3.396, 9.839, 17.992], [5.205, 8.049, 23.604], [5.203, 10.49, 23.658], [0.226, 3.254, 14.009], [3.451, 2.842, 21.651], [9.972, 9.72, 15.414], [3.453, 9.344, 23.234], [8.645, 6.965, 19.927], [6.951, 4.093, 23.236], [1.788, 5.861, 18.02], [8.53, 1.514, 19.882], [3.524, 4.408, 17.772], [3.453, 0.315, 21.844], [8.809, 4.147, 19.562], [8.701, 6.68, 22.134], [10.456, 8.094, 21.648], [1.676, 1.733, 19.958], [1.691, 4.324, 19.557], [10.453, 9.341, 23.235], [9.654, 1.334, 15.38], [3.454, 5.566, 21.847], [7.331, 1.178, 15.421], [5.273, 1.699, 19.978], [1.702, 6.679, 22.132], [8.23, 3.011, 14.312], [6.962, 4.74, 17.968], [3.519, 1.846, 18.154], [8.703, 8.048, 23.605], [8.702, 10.49, 23.663], [6.878, 3.21, 19.48], [5.642, 6.616, 16.312], [1.654, 7.006, 19.976], [10.454, 2.841, 21.654], [0.087, 3.117, 19.436], [0.007, 8.294, 19.542], [3.453, 3.21, 19.588], [5.638, 3.445, 15.636], [5.204, 1.43, 22.133], [3.454, 8.093, 21.649], [1.703, 5.239, 23.659], [5.202, 5.239, 23.661], [3.363, 8.431, 19.538], [1.703, 1.43, 22.136], [8.704, 2.799, 23.609], [5.333, 6.992, 20.024], [5.189, 4.265, 19.794], [8.699, 5.239, 23.662], [6.952, 5.566, 21.846], [3.479, 6.997, 18.207], [6.956, 8.094, 21.648], [1.702, 8.048, 23.603], [6.955, 0.318, 21.846], [1.704, 10.489, 23.661], [1.692, 0.525, 18.096], [10.452, 4.093, 23.238], [1.549, 9.553, 19.628], [5.138, 9.466, 19.756], [8.913, 9.606, 19.842], [8.705, 1.431, 22.137], [10.451, 5.566, 21.848], [0.332, 9.766, 17.2], [5.152, 5.785, 18.353], [8.412, 9.901, 13.624], [6.208, 9.797, 14.524], [6.702, 5.201, 15.36], [8.457, 1.825, 14.963], [8.255, 0.247, 19.416], [1.0, 9.596, 14.226], [0.064, 4.424, 17.461], [1.982, 1.621, 16.191], [0.111, 1.928, 17.872], [6.167, 7.787, 16.84], [6.995, 7.417, 17.966], [4.926, 1.052, 16.2], [8.928, 7.258, 15.611], [3.624, 2.853, 16.311], [7.169, 10.367, 18.682], [5.854, 9.068, 16.588], [10.46, 6.956, 18.043], [8.489, 8.455, 16.046]]}, "structure_after_r2SCAN": {"cell_angstrom": [10.5, 10.5, 29.0], "elements": "O O O O O O Si O O O O O Si Si O O Si O O Si O O Si Si O O O Si O Si Si O O O O O Si O O O Si O O Si Si Si O Si Si Si Si Si O O Si Si O O O O O Si O O Si O O O O O O O Hf O Hf Hf O Hf Hf Hf O Hf O O O O O O O Hf Hf O Hf Hf O O O O Hf O O O Hf O O O O Hf O O O O O Hf O O O Hf Hf Hf O Hf O O O Hf Hf O O O O O O O O O O Hf Hf O O O Hf O O Sc O Sc Sc B B O O O O B O O B Sc O O O O", "tags": "11011101000011110100001111110101011001101010001011111001111110011000000121112121222212212121211121221121211211122111211112222122112212222121112211111111111111111111", "positions_angstrom": [[10.434, 0.747, 12.415], [4.111, 2.767, 12.134], [5.738, 10.232, 6.45], [3.879, 6.148, 13.836], [1.369, 5.935, 13.444], [4.698, 2.611, 9.554], [6.43, 6.566, 7.678], [10.272, 7.259, 11.913], [1.25, 0.537, 7.563], [0.655, 1.933, 5.442], [3.642, 8.702, 6.888], [6.142, 5.999, 9.2], [6.235, 2.134, 15.951], [4.863, 6.389, 10.15], [10.06, 1.314, 9.238], [5.56, 8.28, 13.751], [0.728, 7.141, 8.079], [2.208, 1.811, 9.638], [9.621, 7.134, 5.532], [8.644, 1.46, 8.417], [10.139, 5.967, 7.836], [3.02, 0.403, 5.77], [2.509, 5.732, 14.572], [1.308, 10.416, 12.748], [6.407, 5.79, 13.453], [6.659, 2.248, 17.506], [9.401, 9.386, 10.93], [10.404, 6.524, 13.293], [0.461, 9.756, 5.337], [5.214, 6.842, 13.155], [0.999, 1.764, 8.599], [4.281, 4.937, 10.602], [2.16, 6.698, 7.426], [0.803, 7.613, 9.636], [9.048, 3.342, 11.685], [4.944, 6.432, 6.963], [1.363, 0.512, 5.946], [7.836, 2.506, 9.355], [7.902, 1.042, 11.544], [7.773, 0.113, 8.191], [3.765, 1.294, 9.586], [8.379, 9.39, 6.02], [6.475, 3.407, 11.337], [7.14, 9.61, 7.077], [4.124, 10.233, 6.827], [3.674, 7.267, 7.598], [2.42, 4.146, 15.095], [10.28, 2.947, 6.427], [0.243, 8.425, 10.919], [9.012, 10.484, 12.097], [4.067, 1.141, 12.386], [7.802, 2.568, 10.969], [9.27, 5.378, 13.318], [0.056, 8.493, 7.483], [9.87, 8.713, 6.03], [4.906, 3.484, 10.913], [1.458, 9.309, 11.551], [5.239, 0.644, 13.327], [2.084, 6.51, 15.903], [10.022, 7.522, 14.543], [2.573, 0.864, 12.94], [9.252, 5.818, 6.48], [8.962, 2.128, 6.965], [5.097, 7.129, 11.547], [9.451, 3.79, 13.168], [9.746, 4.379, 5.836], [3.961, 7.389, 9.194], [6.796, 8.162, 7.741], [7.65, 5.815, 6.885], [4.055, 0.388, 8.321], [0.745, 3.134, 7.743], [4.125, 0.449, 10.907], [5.322, 6.839, 21.89], [8.612, 6.125, 15.917], [5.221, 0.524, 18.064], [8.864, 5.842, 18.018], [5.321, 2.955, 23.364], [7.026, 8.587, 19.42], [3.572, 4.251, 22.994], [0.652, 3.031, 15.78], [1.822, 2.956, 23.366], [7.073, 9.502, 22.991], [10.572, 0.472, 21.605], [7.072, 3.002, 21.409], [3.494, 9.964, 17.782], [5.324, 8.207, 23.362], [5.322, 10.648, 23.416], [0.309, 3.317, 13.826], [3.57, 3.0, 21.409], [10.027, 9.813, 15.324], [3.572, 9.502, 22.991], [8.761, 7.116, 19.691], [7.07, 4.251, 22.994], [1.904, 5.991, 17.816], [8.613, 1.65, 19.636], [3.633, 4.527, 17.542], [3.572, 0.474, 21.602], [8.917, 4.274, 19.369], [8.82, 6.838, 21.892], [10.575, 8.252, 21.405], [1.797, 1.878, 19.735], [1.815, 4.462, 19.348], [10.572, 9.499, 22.993], [9.706, 1.427, 15.278], [3.573, 5.724, 21.604], [7.382, 1.28, 15.178], [5.391, 1.838, 19.742], [1.821, 6.838, 21.889], [8.345, 3.202, 14.315], [7.095, 4.81, 17.707], [3.624, 1.97, 17.935], [8.822, 8.206, 23.362], [8.821, 10.648, 23.421], [7.001, 3.324, 19.228], [5.75, 6.691, 16.077], [1.764, 7.16, 19.721], [10.573, 2.999, 21.412], [0.205, 3.266, 19.219], [0.123, 8.476, 19.252], [3.583, 3.355, 19.35], [5.674, 3.531, 15.409], [5.323, 1.588, 21.891], [3.573, 8.251, 21.407], [1.822, 5.397, 23.417], [5.321, 5.398, 23.418], [3.486, 8.552, 19.306], [1.822, 1.588, 21.893], [8.823, 2.957, 23.366], [5.441, 7.128, 19.796], [5.322, 4.397, 19.553], [8.818, 5.397, 23.42], [7.07, 5.724, 21.604], [3.604, 7.109, 17.979], [7.075, 8.252, 21.406], [1.821, 8.206, 23.36], [7.074, 0.476, 21.603], [1.823, 10.647, 23.419], [1.798, 0.648, 17.936], [10.571, 4.252, 22.995], [1.69, 9.697, 19.465], [5.253, 9.596, 19.536], [9.019, 9.752, 19.625], [8.824, 1.589, 21.894], [10.57, 5.724, 21.606], [0.366, 9.834, 17.164], [5.28, 5.906, 18.118], [8.492, 9.936, 13.561], [6.269, 9.882, 14.402], [6.847, 5.23, 15.191], [8.533, 1.948, 14.858], [8.354, 0.377, 19.181], [1.065, 9.679, 14.166], [0.155, 4.524, 17.287], [2.058, 1.711, 15.994], [0.218, 2.036, 17.684], [6.244, 7.856, 16.631], [7.043, 7.473, 17.769], [4.994, 1.126, 15.994], [9.035, 7.357, 15.501], [3.691, 2.96, 16.095], [7.277, 10.486, 18.438], [5.939, 9.146, 16.411], [10.567, 7.062, 17.815], [8.598, 8.533, 15.989]]}, "run_times": ["melt and quench of 2 cells with the learned potential PET-MAD, 64 runs (164 atoms): 2,344 to 6,112 s each on 4 vCPUs (AMD EPYC, Intel Xeon).", "r²SCAN relaxation, 128 runs (164 atoms): 100 to 1,274 s each on 16 vCPUs (AMD EPYC, Intel Xeon).", "HSE06 single point, 4 runs (164 atoms): 484 to 896 s each on 16 vCPUs (AMD EPYC, Intel Xeon)."]}